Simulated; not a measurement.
{"material": "ZrO2 with Ti on 6.25% of the cation sites, as a (001) film at -3% biaxial strain", "wanted": "its permittivity, stiffness and piezoelectric constants", "series": ["Fluorite oxides with 2 Ti on cation sites, in a cell of 32 formula units, as a (001) film at -3% strain: the host changes", "ZrO2 with 2 X on cation sites, in a cell of 32 formula units, as a (001) film at -3% strain: the element X changes", "ZrO2 with 2 Ti on cation sites, in a cell of 32 formula units, as a (001) film: the strain changes"], "method": "Plane-wave PAW DFT in our DFT code, at 0 K, in a neutral periodic cell of 32 formula units, Zr30Ti2O64, with a smooth cutoff centred at 570 eV (510 in HSE06). Structures were searched with the learned potential PET-MAD, and relaxed on the forces of r²SCAN+rVV10. The cations are in one fixed quasi-random arrangement. The search for the tetragonal phase leans against forms in which Hf and Zr lose their eighth bond, so such a form can lie lower. The film is a bulk cell with no surfaces, whose plane is held at this strain from the same composition's stress-free polar phase (positive is tensile). It can stretch and shear out of that plane. The other phases are clamped to that plane, each in the lowest of the orientations that fit it best. One that wasn't found may last in an orientation that fits less well. Values in r²SCAN, PBEsol and LDA are each relaxed again in that functional, on its own lattice. Gaps are between the last filled and the first empty level on four k-points that include Γ, after a search for lower electronic states, and HSE06's are on the r²SCAN+rVV10 structures. Optical permittivities and Born charges are by perturbation theory, on k-points that our DFT code refines. The ions' harmonic response, the stiffness and the Berry phases are by finite differences on the k-point (¼, ¼, ¼).", "definitions": "Permittivities are relative and at fixed strain, stiffnesses are at fixed field, and piezoelectric constants are the proper ones. All are those of one domain, with no part from moving walls, hopping defects or a change of phase. Axes 1, 2 and 3 are x, y and z, which lie along or near each cell's a, b and c. In the polar phase a is the long axis, and c points along the polarisation as counted from the fluorite structure. The tetragonal phase has a cell like the fluorite's, and its fourfold axis is that of its largest shift, which is usually a. d33f is along the normal of the film, with the plane across it clamped. A mean is a third of the trace. Stiffnesses are the slopes of the stress in the strained state, and C13 is that of σ3. The effective polar frequency is that at which one vibration with all the Born charges' strength would give the ions' part of the permittivity. The shifts are means along axis 3, for a field or a strain along it, and linearity is tested only there. Coordinations are Hoppe's effective ones.", "known_errors": ["Mean errors of r²SCAN+rVV10 against measurements at room temperature, with marks that were set beforehand: monoclinic and polar fluorites' static permittivity, 17% on 4 values (mark 25%); bulk yttria-stabilised zirconia's static permittivity, 21% on 4 values (mark 20%) and 44% on 1 change with doping, which misses; doped tetragonal and cubic films' static permittivity, 41% on 6 values (mark 25%), which misses; yttria-stabilised zirconia's optical permittivity, 9% on 1 value (mark 10%).", "For HfO2 and its alloys alone, the sizes were off by these amounts: static permittivity −31 to +145% (8 values).", "For ZrO2 and its alloys alone, the sizes were off by these amounts: static permittivity −11 to +27% (6 values); optical permittivity +9% (1 value).", "Laboratories differ by up to about half on these permittivities. Stiffnesses, piezoelectric constants, strained films and uncompensated vacancies weren't checked against measurements.", "Against denser k-meshes, in one or two doped cells, the semilocal permittivities, stiffnesses and e33 moved by 0.2% at most, and the shears' e by under 2%, but the one k-point splits tetragonal HfO2's two equal principal values by up to 6%.", "In 16 polar cells VASP, along our DFT code's patterns of shifts, differed on average by 2.9% in the ions' part of ε33, 3.7% in e33 and 0.6% in C33.", "In 3 doped hafnias, the standard deviation between two or three quasi-random arrangements was 0 to 2% in the monoclinic phase's mean static permittivity, 1 to 5% in the polar one's, 18 to 39% in the tetragonal one's and 7 to 43% in e33.", "In 5 doped zirconias, the standard deviation between two or three quasi-random arrangements was 0 to 1% in the monoclinic phase's mean static permittivity, 1 to 10% in the polar one's, 2 to 7% in the tetragonal one's and 3 to 32% in e33."], "doubts": ["Some of these results are doubtful; see the notes after them."], "phases": {"polar orthorhombic (Pca2₁)": {"mean_static_permittivity": {"r²SCAN+rVV10": 24.4, "r²SCAN": 25.1, "PBEsol": 25.5, "LDA": 24.0}, "static_permittivity_normal_to_the_film": {"r²SCAN+rVV10": 27.4, "r²SCAN": 28.2, "PBEsol": 27.8, "LDA": 26.1}, "static_permittivity_11_22_33": {"r²SCAN+rVV10": [20.9, 24.8, 27.4], "r²SCAN": [21.5, 25.7, 28.2], "PBEsol": [22.0, 26.7, 27.8], "LDA": [20.7, 25.3, 26.1]}, "mean_optical_permittivity": {"r²SCAN+rVV10": 5.2, "r²SCAN": 5.18, "PBEsol": 5.68, "LDA": 5.66}, "e33_C_per_m2": {"r²SCAN+rVV10": -0.52, "r²SCAN": -0.35, "PBEsol": -0.44, "LDA": -0.77}, "e31_C_per_m2": {"r²SCAN+rVV10": -0.82, "r²SCAN": -1.03, "PBEsol": -0.71, "LDA": -0.52}, "e32_C_per_m2": {"r²SCAN+rVV10": -2.37, "r²SCAN": -2.33, "PBEsol": -2.2, "LDA": -2.15}, "e15_C_per_m2": {"r²SCAN+rVV10": -0.04, "r²SCAN": -0.08, "PBEsol": -0.03, "LDA": 0.02}, "e24_C_per_m2": {"r²SCAN+rVV10": 0.96, "r²SCAN": 0.96, "PBEsol": 1.02, "LDA": 1.03}, "d33f_pm_per_V": {"r²SCAN+rVV10": -1.27, "r²SCAN": -0.86, "PBEsol": -1.09, "LDA": -1.82}, "C11_C22_C33_GPa": {"r²SCAN+rVV10": [470, 382, 411], "r²SCAN": [453, 384, 412], "PBEsol": [455, 372, 401], "LDA": [484, 390, 421]}, "C23_C13_C12_GPa": {"r²SCAN+rVV10": [158, 143, 216], "r²SCAN": [156, 136, 204], "PBEsol": [156, 143, 212], "LDA": [164, 159, 233]}, "C44_C55_C66_GPa": {"r²SCAN+rVV10": [91, 105, 154], "r²SCAN": [89, 99, 149], "PBEsol": [84, 98, 147], "LDA": [88, 106, 156]}, "gap_eV": {"r²SCAN+rVV10": 3.46, "r²SCAN": 3.45, "PBEsol": 3.06, "LDA": 3.07, "HSE06": 4.74}, "lattice_constants_A": {"r²SCAN+rVV10": [5.106, 4.889, 5.169], "r²SCAN": [5.129, 4.901, 5.178], "PBEsol": [5.091, 4.879, 5.16], "LDA": [5.045, 4.845, 5.126]}, "what_explains_them_in_r²SCAN+rVV10": {"angles_deg": [90.2, 90.0, 90.0], "volume_per_cation_site_A3": 32.26, "density_g_per_cm3": 6.203, "by_element": {"Ti": {"coordination": 6.3, "bond_A": 2.014, "bader_charge_e": 2.35, "mean_born_charge_e": 5.25, "shift_against_O_pm_per_MV_per_cm": 0.93, "shift_against_O_pm_per_percent_of_strain": -0.55}, "Zr": {"coordination": 6.8, "bond_A": 2.121, "bader_charge_e": 2.68, "mean_born_charge_e": 5.4, "shift_against_O_pm_per_MV_per_cm": 0.88, "shift_against_O_pm_per_percent_of_strain": -0.66}, "O": {"coordination": 3.4, "bond_A": 2.109, "bader_charge_e": -1.33, "mean_born_charge_e": -2.7}}, "mean_stress_in_the_plane_GPa": -14.6, "anions'_mean_polar_shift_A": 0.317, "effective_polar_frequency_per_cm": 325, "ions'_part_of_the_permittivity_33": {"linear": 22.3, "between fields of ±1 MV/cm": 22.3}, "with_the_ions_clamped": {"e33_C_per_m2": 0.71, "C33_GPa": 439}, "ions'_part_of_e33_C_per_m2": {"linear": -1.24, "between strains of ±0.5%": -1.24}}}, "tetragonal (P4₂/nmc)": {"orientation": "It has its fourfold axis along the film's normal.", "mean_static_permittivity": {"r²SCAN+rVV10": 40.9, "r²SCAN": 41.9, "PBEsol": 43.7, "LDA": 40.4}, "static_permittivity_normal_to_the_film": {"r²SCAN+rVV10": 18.4, "r²SCAN": 18.2, "PBEsol": 19.8, "LDA": 20.9}, "static_permittivity's_principal_values": {"r²SCAN+rVV10": [18.3, 48.4, 56.1], "r²SCAN": [18.1, 49.6, 57.9], "PBEsol": [19.7, 50.6, 60.9], "LDA": [20.8, 44.9, 55.5]}, "mean_optical_permittivity": {"r²SCAN+rVV10": 5.14, "r²SCAN": 5.1, "PBEsol": 5.63, "LDA": 5.67}, "gap_eV": {"r²SCAN+rVV10": 3.87, "r²SCAN": 3.91, "PBEsol": 3.44, "LDA": 3.34, "HSE06": 5.15}, "lattice_constants_A": {"r²SCAN+rVV10": [5.106, 4.889, 5.268], "r²SCAN": [5.129, 4.901, 5.293], "PBEsol": [5.091, 4.879, 5.246], "LDA": [5.045, 4.845, 5.166]}, "share_of_Hf_and_Zr_with_eight_bonds_of_those_that_vacancies_allow": {"r²SCAN+rVV10": 0.93, "r²SCAN": 0.87, "PBEsol": 0.93, "LDA": 1.0}, "what_explains_them_in_r²SCAN+rVV10": {"angles_deg": [89.2, 89.7, 90.0], "volume_per_cation_site_A3": 32.87, "density_g_per_cm3": 6.087, "by_element": {"Ti": {"coordination": 4.3, "bond_A": 1.885, "bader_charge_e": 2.33, "mean_born_charge_e": 5.19, "shift_against_O_pm_per_MV_per_cm": 1.11}, "Zr": {"coordination": 6.4, "bond_A": 2.128, "bader_charge_e": 2.69, "mean_born_charge_e": 5.46, "shift_against_O_pm_per_MV_per_cm": 0.48}, "O": {"coordination": 3.1, "bond_A": 2.109, "bader_charge_e": -1.33, "mean_born_charge_e": -2.72}}, "mean_stress_in_the_plane_GPa": -8.6, "anions'_mean_tetragonal_shift_along_a_b_c_A": [0.0, 0.03, 0.29], "effective_polar_frequency_per_cm": 236, "ions'_part_of_the_permittivity_33": {"linear": 13.5, "between fields of ±1 MV/cm": 13.5}}}, "monoclinic (P2₁/c)": {"orientation": "It has its long axis (when stress-free) along the film's normal and its twofold axis in the film's plane.", "mean_static_permittivity": {"r²SCAN+rVV10": 19.7, "r²SCAN": 20.2, "PBEsol": 20.4, "LDA": 19.3}, "static_permittivity_normal_to_the_film": {"r²SCAN+rVV10": 16.5, "r²SCAN": 16.7, "PBEsol": 16.9, "LDA": 16.1}, "static_permittivity's_principal_values": {"r²SCAN+rVV10": [16.2, 20.9, 22.1], "r²SCAN": [16.3, 21.6, 22.6], "PBEsol": [16.6, 21.6, 23.0], "LDA": [15.9, 20.3, 21.7]}, "mean_optical_permittivity": {"r²SCAN+rVV10": 5.04, "r²SCAN": 5.0, "PBEsol": 5.48, "LDA": 5.48}, "gap_eV": {"r²SCAN+rVV10": 3.59, "r²SCAN": 3.55, "PBEsol": 3.12, "LDA": 3.14, "HSE06": 4.82}, "lattice_constants_A": {"r²SCAN+rVV10": [5.106, 4.889, 5.387], "r²SCAN": [5.129, 4.901, 5.423], "PBEsol": [5.091, 4.879, 5.399], "LDA": [5.045, 4.845, 5.346]}, "what_explains_them_in_r²SCAN+rVV10": {"angles_deg": [97.4, 90.0, 90.0], "volume_per_cation_site_A3": 33.34, "density_g_per_cm3": 6.003, "by_element": {"Ti": {"coordination": 5.8, "bond_A": 1.99, "bader_charge_e": 2.35, "mean_born_charge_e": 5.27, "shift_against_O_pm_per_MV_per_cm": 0.64}, "Zr": {"coordination": 6.6, "bond_A": 2.113, "bader_charge_e": 2.67, "mean_born_charge_e": 5.35, "shift_against_O_pm_per_MV_per_cm": 0.44}, "O": {"coordination": 3.3, "bond_A": 2.104, "bader_charge_e": -1.33, "mean_born_charge_e": -2.67}}, "mean_stress_in_the_plane_GPa": -13.6, "effective_polar_frequency_per_cm": 367, "ions'_part_of_the_permittivity_33": {"linear": 11.7, "between fields of ±1 MV/cm": 11.8}}}}, "changes": {"from": "ZrO2 with Ti on 6.25% of the cation sites, as a (001) film at 0% biaxial strain", "the polar phase's static permittivity normal to the film": {"r²SCAN+rVV10": -3.2, "r²SCAN": -3.4, "PBEsol": -3.2, "LDA": -1.5, "methods_agree_on_the_sign": "yes"}, "the polar phase's e33, in C/m²": {"r²SCAN+rVV10": 1.65, "r²SCAN": 1.59, "PBEsol": 1.54, "LDA": 1.17, "methods_agree_on_the_sign": "yes"}, "the polar phase's d33 with its plane clamped, in pm/V": {"r²SCAN+rVV10": 4.84, "r²SCAN": 4.58, "PBEsol": 4.63, "LDA": 3.47, "methods_agree_on_the_sign": "yes"}, "the monoclinic phase's static permittivity normal to the film, with its long axis (when stress-free) along the film's normal and its twofold axis in the film's plane": {"r²SCAN+rVV10": -0.7, "r²SCAN": -1.0, "PBEsol": -0.9, "LDA": -0.6, "methods_agree_on_the_sign": "yes"}}, "r²SCAN+rVV10_structure_of_the_polar_phase": {"cell_A": [[10.213, 0.0, 0.0], [0.0, 9.778, 0.0], [-0.001, -0.045, 10.338]], "fractional_positions": {"Ti": "0.9818 0.9920 0.0006; 0.7683 0.4923 0.7503", "Zr": "0.9832 0.9899 0.5004; 0.0146 0.7610 0.7519; 0.0158 0.7610 0.2489; 0.9820 0.4889 0.9976; 0.9824 0.4911 0.5028; 0.0124 0.2591 0.7495; 0.0159 0.2591 0.2506; 0.7681 0.9891 0.7528; 0.7675 0.9909 0.2477; 0.7372 0.7593 0.9999; 0.7345 0.7589 0.5002; 0.7671 0.4890 0.2508; 0.7346 0.2591 0.9978; 0.7348 0.2630 0.5035; 0.4848 0.9880 0.9983; 0.4847 0.9907 0.5001; 0.5161 0.7572 0.7472; 0.5166 0.7595 0.2499; 0.4843 0.4895 0.9999; 0.4841 0.4898 0.5010; 0.5184 0.2632 0.7509; 0.5169 0.2600 0.2503; 0.2657 0.9903 0.7515; 0.2660 0.9890 0.2494; 0.2307 0.7626 0.0010; 0.2337 0.7606 0.5001; 0.2649 0.4896 0.7506; 0.2656 0.4893 0.2480; 0.2334 0.2562 0.9972; 0.2338 0.2607 0.5000", "O": "0.8716 0.8518 0.8763; 0.8798 0.8525 0.6252; 0.8694 0.8524 0.3738; 0.8848 0.8559 0.1205; 0.9312 0.5830 0.8096; 0.8104 0.5855 0.5713; 0.9360 0.5871 0.3179; 0.8143 0.5865 0.0681; 0.8643 0.3571 0.8704; 0.8777 0.3557 0.6279; 0.8710 0.3512 0.3757; 0.8810 0.3489 0.1228; 0.9383 0.0859 0.8237; 0.8147 0.0890 0.5702; 0.9374 0.0859 0.3159; 0.8187 0.0814 0.0575; 0.6210 0.8909 0.8732; 0.6310 0.8993 0.6249; 0.6210 0.8994 0.3738; 0.6319 0.8969 0.1235; 0.6902 0.6521 0.8067; 0.5600 0.6680 0.5591; 0.6873 0.6637 0.3139; 0.5641 0.6646 0.0618; 0.6232 0.4007 0.8740; 0.6341 0.4048 0.6311; 0.6210 0.3988 0.3770; 0.6305 0.3977 0.1251; 0.6858 0.1619 0.8159; 0.5630 0.1685 0.5636; 0.6890 0.1652 0.3136; 0.5658 0.1618 0.0649; 0.3688 0.8506 0.8744; 0.3800 0.8523 0.6255; 0.3708 0.8516 0.3752; 0.3800 0.8513 0.1247; 0.4365 0.5849 0.8132; 0.3120 0.5859 0.5651; 0.4373 0.5845 0.3129; 0.3123 0.5856 0.0630; 0.3699 0.3514 0.8753; 0.3802 0.3523 0.6256; 0.3701 0.3520 0.3750; 0.3801 0.3500 0.1240; 0.4383 0.0859 0.8145; 0.3123 0.0853 0.5629; 0.4375 0.0855 0.3139; 0.3141 0.0844 0.0630; 0.1149 0.9036 0.8807; 0.1290 0.8991 0.6270; 0.1204 0.8989 0.3755; 0.1267 0.9006 0.1238; 0.1838 0.6652 0.8156; 0.0621 0.6663 0.5640; 0.1876 0.6654 0.3123; 0.0630 0.6609 0.0656; 0.1177 0.3971 0.8739; 0.1291 0.3990 0.6249; 0.1196 0.3992 0.3745; 0.1290 0.3914 0.1223; 0.1884 0.1675 0.8089; 0.0613 0.1660 0.5630; 0.1874 0.1651 0.3116; 0.0606 0.1506 0.0577"}}, "notes_on_the_results": {"doubts": ["The methods disagree widely on the polar phase's e33, in C/m²: from -0.77 to -0.35."]}, "run_times": ["one phase's search with PET-MAD, and its r²SCAN+rVV10 relaxations in our DFT code, 3 runs (96 atoms): 182 to 256 s each on 4 vCPUs (AMD EPYC).", "one phase's search with PET-MAD, and its r²SCAN+rVV10 relaxations in our DFT code, 3 runs (96 atoms): 153 to 259 s each on 8 vCPUs (AMD EPYC).", "one phase's r²SCAN+rVV10 relaxations in our DFT code as a clamped film, with starts and steps from PET-MAD, 3 runs (96 atoms): 224 to 389 s each on 8 vCPUs (AMD EPYC, Intel Xeon).", "r²SCAN+rVV10 relaxations and responses to fields and strains, for 3 phases, in our DFT code (96 atoms): 4,277 s on 16 vCPUs (Intel Xeon).", "the phases relaxed again in r²SCAN, in our DFT code, with steps from PET-MAD (96 atoms): 228 s on 8 vCPUs (AMD EPYC).", "r²SCAN relaxations and responses to fields and strains, for 3 phases, in our DFT code (96 atoms): 1,381 s on 16 vCPUs (AMD EPYC).", "the phases relaxed again in PBEsol, in our DFT code, with steps from PET-MAD (96 atoms): 204 s on 8 vCPUs (AMD EPYC).", "PBEsol relaxations and responses to fields and strains, for 3 phases, in our DFT code (96 atoms): 861 s on 16 vCPUs (AMD EPYC 9R45).", "the phases relaxed again in LDA, in our DFT code, with steps from PET-MAD (96 atoms): 279 s on 8 vCPUs (Intel Xeon).", "LDA relaxations and responses to fields and strains, for 3 phases, in our DFT code (96 atoms): 1,579 s on 16 vCPUs (Intel Xeon).", "HSE06 single points in our DFT code, with a search for lower electronic states (96 atoms): 1,041 s on 16 vCPUs (Intel Xeon)."]}